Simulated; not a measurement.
{"formula": "Ba3Co2O8", "space_group": "R-3m", "property": "orbital make-up of the electronic states", "method": {"name": "r²SCAN+U (U = 2.3 eV on Co), with Löwdin's projections of the states", "program": "our DFT code", "known_error": "In our tests on eleven compounds of Cr to Ni, VASP's U, which acts on other orbitals than our DFT code's, gave the d states 1 to 9 points more of the valence edge, in one made the lowest empty state another band's, and moved the d states' centre up by up to 0.4 eV and the anion's p down by up to 0.6 in the five where those were compared, while another choice of orbitals often changes a share by 10 to 60% of itself."}, "notes": ["Our DFT code projects the states on free atoms' orbitals, made orthogonal by Löwdin's method, and our own script averages over energy, so counts and shares are approximate.", "A shell's centre is the mean energy of the middle 80% of its filled states, over all its element's atoms, and its marks are the means around their 10% and 90% points. Its count includes its share of the bonds, so a formally empty shell has one too.", "What a shell has below the lowest energy that is counted, as in the 2s bands of N, O and F, is left out, so its count can be short.", "Energies are from the valence-band top, and states are counted down to −12 eV, or −17 for Ba 5p. A shell may have gaps between its marks, so its centre is a mean and needn't be a level. Weight in a distant band can pull a mark far out, and the centre too.", "The U lowers the filled states of the shell that it acts on and raises the empty ones, so these figures depend on its size.", "The shares of the highest filled and the lowest empty state are means over any states that are degenerate with them. Those within 0.3 eV can differ, since a flatter band nearby can outweigh that state.", "The rest of the states lies in shells that aren't named, such as most elements' outer s, or in no orbital, as between the atoms. Most metals' empty p shells aren't projected on, so their neighbours' counts and shares take in part of that weight.", "The empty d shell of Ba is projected on for the shares, and not for the counts.", "The d shell of Ba is wide enough to take in part of the neighbours' states, so its weight in the filled states can be too high.", "These states are calculated without spin–orbit coupling, which would split Ba 5p.", "The remaining notes are on the crystal's structure and ground state.", "In a compound of low-spin Fe, Co or Ni without moments, the gap in r²SCAN+U can be too wide as well as too narrow."], "structure": {"cell": {"a": 5.666, "c": 21.543}, "sites": [["Ba", "3a", 0, 0, 0], ["Ba", "6c", 0, 0, 0.2086], ["Co", "6c", 0, 0, 0.4075], ["O", "6c", 0, 0, 0.3301], ["O", "18h", 0.1616, 0.8384, 0.5655]], "relaxed_in": "r²SCAN+U (U = 2.3 eV on Co)", "starting_structure": "a calculated one from the Alexandria database"}, "values": {"filled_shells": {"Ba 5p": {"electrons_per_atom": 5.9, "centre_eV": -11.05, "lower_mark_eV": -11.5, "upper_mark_eV": -10.0}, "Co 3d": {"electrons_per_atom": 6.9, "centre_eV": -4.33, "lower_mark_eV": -5.3, "upper_mark_eV": -0.3}, "O 2p": {"electrons_per_atom": 5.0, "centre_eV": -2.78, "lower_mark_eV": -5.0, "upper_mark_eV": -0.6}}, "shares_within_0.3_eV_of_the_valence_band_top_percent": {"O 2p": 63, "Co 3d": 31, "Ba 5d": 3, "the rest": 2}, "shares_within_0.3_eV_of_the_conduction_band_bottom_percent": {"Co 3d": 49, "O 2p": 42, "Ba 5d": 4, "the rest": 6}, "shares_of_the_highest_filled_state_percent": {"O 2p": 66, "Co 3d": 30, "Ba 5d": 2, "the rest": 2}, "shares_of_the_lowest_empty_state_percent": {"Co 3d": 50, "O 2p": 39, "Ba 5d": 5, "the rest": 6}}, "ground_state": {"method": "r²SCAN+U", "program": "our DFT code", "energy_above_hull_meV_per_atom": 132, "magnetic_order": "none"}, "notes_on_the_results": {"notes": ["The highest energy at which Ba 5p holds most of the states is −10.76 eV, and the next band begins 5.25 eV above that."]}, "run_times": {"this_property": ["Our DFT code, r²SCAN+U single point with density of states, 2 runs (13 atoms, 6×6×6 k-mesh, 12×12×12 k-mesh for the density of states): 20 to 21 s each on 16 vCPUs (AMD EPYC).", "Of these, the runs added for the analysis of the shells (methods run: r²SCAN+U) used 5.3 vCPU-minutes.", "Of these, the runs added for the analysis of the band edges (methods run: r²SCAN+U) used 5.6 vCPU-minutes.", "A calculation may also rest on runs that weren't added for it."]}}